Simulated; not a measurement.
{"formula": "W5CrIr6", "space_group": "Immm", "property": "plasma frequency and Fermi velocity", "method": {"name": "r²SCAN", "program": "The DFT code and BoltzTraP2 26.3.1", "known_error": "In our tests on 28 metals, its plasma frequencies missed the measured ones by 13% in the median and were mostly too high, most of all in the magnets Fe and FeSn, at 1.7 and 2.6 times the measured."}, "notes": ["BoltzTraP2 interpolated the bands from 11828 irreducible k-points. The sums over the Fermi surface are at 300 K, without spin–orbit coupling. The plasma frequency is Drude's, unscreened. All electrons are taken to have one mean free path λ, which isn't calculated. Correlations that make electrons heavier are left out.", "These are the figures of the magnetic order that is given, and can change much with that order.", "The remaining notes are on the crystal's structure and ground state.", "r²SCAN puts the magnetic metals Cr, Fe and Co too low in energy beside many of their compounds, so one that has been made can seem unstable, most of all where that element is among its competing phases.", "r²SCAN can give a metal moments that are too large, or that the real one lacks, and can choose the wrong order."], "caution": "Some of these results are doubtful; see the notes after them.", "structure": {"cell": {"a": 3.898, "b": 7.741, "c": 11.661}, "sites": [["W", "2a", 0, 0, 0], ["W", "4i", 0, 0, 0.3336], ["W", "4j", 0.5, 0, 0.1674], ["Cr", "2d", 0.5, 0, 0.5], ["Ir", "4h", 0, 0.2474, 0.5], ["Ir", "8l", 0, 0.2512, 0.1661]], "relaxed_in": "r²SCAN", "starting_structure": "a calculated one from the Alexandria database"}, "values": {"plasma_frequency_eV": 4.59, "rms_fermi_velocity_1e5_m_per_s": 5.23, "resistivity_times_mean_free_path_1e-16_ohm_m2": 13.2, "lowest_plasma_frequency_eV": 3.84, "highest_plasma_frequency_eV": 5.64, "resistivity_times_mean_free_path_along_best_axis_1e-16_ohm_m2": 8.65, "resistivity_times_mean_free_path_along_worst_axis_1e-16_ohm_m2": 19.1}, "ground_state": {"method": "r²SCAN", "program": "dft", "energy_above_hull_meV_per_atom": 32, "magnetic_order": "antiferromagnetic"}, "notes_on_the_results": {"notes": ["The plasma frequency is 5.64 eV along a, 4.09 along b and 3.84 along c, with a root mean square of 4.59. On their own k-mesh, these sums have 0.43 states per eV and atom at the Fermi level.", "The resistivity times λ is 8.65 × 10⁻¹⁶ Ω m² along a, 17.1 along b and 19.1 along c, with a harmonic mean of 13.2.", "These figures aren't quite converged: between the two densest k-meshes that were used, the lowest, the middle and the highest plasma frequency differ by 0.23, 0.16 and 0.01 eV, and their root mean square by 2%."]}, "run_times": {"this_property": ["r²SCAN single point with band energies, 73 runs (24 atoms, 320 k-points, spin-polarised): from 1.8 min (bands at 64 k-points) to 10 min (bands at 288 k-points) on 16 vCPUs (AMD EPYC), summing to 3.9 h.", "BoltzTraP2, band interpolation and Boltzmann transport, 4 runs (24 atoms, 36 bands): from 6 s (64 irreducible k-points) to 21 s (1,202 irreducible k-points) on 4 vCPUs (AMD EPYC), summing to 42 s.", "BoltzTraP2, band interpolation and Boltzmann transport, 2 runs (24 atoms, 36 bands): 48 s (3,727 irreducible k-points) and 7.9 min (11,828 irreducible k-points) on 32 vCPUs (Intel Xeon).", "Together these used 67 vCPU-hours."]}}